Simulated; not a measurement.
{"formula": "AgMg2AlS4", "space_group": "I-42m", "property": "Seebeck coefficient against doping and temperature", "of": {"carriers": "electrons"}, "method": {"name": "Boltzmann equation at a constant relaxation time, on HSE06's bands with spin–orbit coupling, as our own script fitted them to its levels and r²SCAN's", "program": "The DFT code and BoltzTraP2 26.3.1"}, "notes": ["BoltzTraP2 interpolated the bands from 139 k-points that symmetry leaves distinct, and misses further points near the edges by about 1 meV.", "Each mass is that of one parabolic band with as many electrons and the same conductivity or Seebeck coefficient.", "The values without an axis are for grains of all orientations side by side.", "While one sign of carrier conducts, the coefficient depends on how the relaxation time changes with energy, and not on its length. The second set of values has scattering in proportion to the density of states, which in doped crystals missed measurements by more, nearly always falling short, and sometimes had the wrong sign.", "Doping only moves the Fermi level in the static crystal's bands, which is crude at 10²¹ per cm³. Phonon drag and polarons are left out, and whether the crystal can be so doped or so heated isn't calculated.", "The remaining notes are on the crystal's structure and ground state.", "r²SCAN puts Cu's and Ag's filled d levels too high, so such a compound's gap is typically 0.6 to 1.1 eV too narrow, and can close."], "caution": "Some of these results are doubtful; see the notes after them.", "values": {"net_doping_per_cm3": [1e+18, 1e+19, 1e+20, 1e+21], "seebeck_coefficient_microvolt_per_K": {"300 K": [-320, -141, -38, null], "600 K": [-410, -219, -74, null], "900 K": [-465, -271, -109, null]}, "seebeck_coefficient_with_scattering_by_density_of_states_microvolt_per_K": {"300 K": [-271, -103, -19, null], "600 K": [-359, -172, -40, null], "900 K": [-410, -218, -60, null]}, "seebeck_coefficient_by_axis_microvolt_per_K": {"a": {"300 K": [-320, -141, -37, null], "600 K": [-410, -219, -74, null], "900 K": [-465, -271, -109, null]}, "c": {"300 K": [-320, -141, -38, null], "600 K": [-410, -219, -74, null], "900 K": [-465, -271, -108, null]}}, "conductivity_over_relaxation_time_1e18_per_ohm_m_s": {"300 K": [0.11, 1.0, 9.3, null], "600 K": [0.1, 1.0, 9.1, null], "900 K": [0.098, 0.97, 8.9, null]}, "conductivity_over_relaxation_time_by_axis_1e18_per_ohm_m_s": {"a": {"300 K": [0.11, 1.1, 9.3, null], "600 K": [0.1, 1.0, 9.2, null], "900 K": [0.099, 0.98, 8.9, null]}, "c": {"300 K": [0.11, 1.0, 9.2, null], "600 K": [0.1, 1.0, 9.0, null], "900 K": [0.097, 0.96, 8.8, null]}}, "fermi_level_above_the_conduction_band_bottom_eV": {"300 K": [-0.03, 0.05, 0.28, null], "600 K": [-0.12, 0.02, 0.27, null], "900 K": [-0.22, -0.03, 0.25, null]}, "conductivity_mass_in_electron_masses": {"300 K": [0.26, 0.27, 0.3, null], "600 K": [0.28, 0.28, 0.31, null], "900 K": [0.29, 0.29, 0.32, null]}, "seebeck_mass_in_electron_masses": {"300 K": [0.26, 0.26, 0.27, null], "600 K": [0.26, 0.26, 0.27, null], "900 K": [0.27, 0.27, 0.29, null]}, "highest_power_factor_over_relaxation_time_1e10_W_per_m_K2_s": {"300 K": 2.1, "600 K": 5.7, "900 K": 12}, "doping_at_that_power_factor_per_cm3": {"300 K": 1e+19, "600 K": 3e+19, "900 K": 3e+20}, "seebeck_coefficient_at_that_power_factor_microvolt_per_K": {"300 K": -131, "600 K": -136, "900 K": -72}, "with_a_coefficient_of_at_least_100_microvolt_per_K": {"highest_power_factor_over_relaxation_time_1e10_W_per_m_K2_s": {"900 K": 11}, "doping_at_that_power_factor_per_cm3": {"900 K": 7e+19}, "seebeck_coefficient_at_that_power_factor_microvolt_per_K": {"900 K": -128}}, "gap_of_these_bands_eV": 3.52}, "structure": {"cell": {"a": 5.718, "c": 10.754}, "sites": [["Ag", "2a", 0, 0, 0], ["Mg", "4d", 0, 0.5, 0.25], ["Al", "2b", 0, 0, 0.5], ["S", "8i", 0.2264, 0.2264, 0.3772]], "relaxed_in": "r²SCAN", "starting_structure": "a calculated one, made by putting other elements into a structure from the Materials Project or the Crystallography Open Database and relaxing it with the learned potential PET-OMat"}, "ground_state": {"method": "r²SCAN", "program": "dft", "energy_above_hull_meV_per_atom": 9, "magnetic_order": "none"}, "notes_on_the_results": {"notes": ["The bands are r²SCAN's, corrected by a fit to HSE06's own levels at 55 k-points. Near the edges the fit misses a point that is left out of it by about 2 meV, on average.", "The bands have a gap of 3.52 eV, against a gap of 2.93 eV in r²SCAN with spin–orbit coupling.", "Within 0.3 eV of their bottom, the conduction bands have minima at Γ (one valley).", "A null Seebeck coefficient at one doping is where the Fermi level would lie over 0.5 eV beyond the gap, which wasn't calculated.", "The highest power factor is sought among the dopings of 10¹⁷ to 10²¹ per cm³ that give the coefficient the carriers' own sign, and leave the Fermi level within 0.5 eV of the gap. At 900 K it is still rising at one of those limits. At 900 K its coefficient is under 100 μV/K in size, so the carriers' own conduction of heat would leave a poor thermoelectric."], "on_the_method": {"known_error": "In our only tests with gaps over 1 eV in r²SCAN, on three oxides and TiCoSb, whose gaps reach 2.2 eV, it fell short of all 14 measured coefficients, typically by a third."}}, "run_times": {"this_property": ["r²SCAN+SOC single point with band energies, 3 runs (8 atoms, 75 k-points): from 9 s (bands at 30 k-points) to 27 s (bands at 133 k-points) on 16 vCPUs (AMD EPYC), summing to 46 s.", "r²SCAN+SOC single point with band energies, 2 runs (8 atoms, 75 k-points): 14 s (bands at 4 k-points) and 17 s (bands at 8 k-points) on 4 vCPUs (AMD EPYC).", "Gaussian-process model of a hybrid's correction to the bands, 3 runs: 1 s each on 4 vCPUs, summing to 3 s.", "HSE06+SOC single point with band energies, 2 runs (8 atoms, 32 k-points, light settings): 2.0 min (bands at 20 k-points) and 2.5 min (bands at 27 k-points) on 16 vCPUs (AMD EPYC).", "BoltzTraP2, band interpolation and Boltzmann transport (8 atoms, 12 bands, 139 irreducible k-points): 6 s on 4 vCPUs (AMD EPYC).", "BoltzTraP2, band interpolation and search for valleys (8 atoms, 12 bands, 139 irreducible k-points): 3 s on 4 vCPUs (AMD EPYC).", "Together these used 88 vCPU-minutes."]}}